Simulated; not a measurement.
{"formula": "RbCeCdS3", "space_group": "Cmcm", "property": "Bader charges", "method": {"name": "r²SCAN+rVV10, with Bader's analysis of the density", "program": "our DFT code", "known_error": "In our tests on over 100 crystals, our DFT code's and VASP's mean charges of an element differed by 0.01 e in the median, and by about 0.3 e at most, in perchlorates, where our DFT code's match a calculation with all the electrons."}, "notes": ["A Bader charge is not an oxidation state: in a salt it's usually smaller, and in an alloy it also counts how the atoms share the space.", "Our own script averages the atoms' charges, and gives any maximum of the density on a bond between two like atoms of a non-metal or metalloid to those atoms.", "The remaining notes are on the crystal's structure and ground state.", "r²SCAN leaves the 4f electron of trivalent Ce at the Fermi level, which can make an insulator a metal. A partly filled 4f shell has several states in r²SCAN, and a calculation can end in one that is up to 0.1 eV per atom above the lowest.", "r²SCAN+rVV10 can choose the wrong magnetic order, or give one to a crystal that really has none."], "caution": "The crystal's structure or ground state is in some doubt; see the notes after the results.", "values": {"mean_charges_e": {"Rb": 0.84, "Ce": 1.87, "Cd": 0.77, "S": -1.16}, "mean_basin_volumes_Å3": {"Rb": 28.7, "Ce": 20.3, "Cd": 19.1, "S": 34.0}}, "structure": {"cell": {"a": 4.253, "b": 14.464, "c": 11.062}, "sites": [["Rb", "4c", 0, 0.2578, 0.25], ["Ce", "4a", 0, 0, 0], ["Cd", "4c", 0, 0.539, 0.25], ["S", "4c", 0, 0.9367, 0.25], ["S", "8f", 0, 0.374, 0.5564]], "relaxed_in": "r²SCAN+rVV10", "starting_structure": "a calculated one from the Open Quantum Materials Database"}, "ground_state": {"method": "r²SCAN+rVV10", "program": "our DFT code", "energy_above_hull_meV_per_atom": 29, "magnetic_order": "antiferromagnetic"}, "notes_on_the_results": {"notes": ["The remaining notes are on the crystal's structure and ground state.", "Beside the open 4f shell of trivalent Ce, the gap in r²SCAN+rVV10 usually opens at the 4f levels, and one of this size was typically a third of HSE06's in our tests."]}, "run_times": {"this_property": ["Our DFT code, r²SCAN+rVV10 single point with Bader charges (24 atoms, 72 k-points, spin-polarised): 2.5 min on 16 vCPUs (Intel Xeon)."]}}